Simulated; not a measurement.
{"formula": "Cu2CdSiTeSe3", "space_group": "Cm", "property": "surface energy and band edges", "of": {"face": "(1 1 0)", "terminations": ["half a plane of Cd, with Te at 0.74 Å beneath it as cut", "half a plane of Cd, with Se at 0.73 Å beneath it as cut"]}, "method": {"name": "r²SCAN on a slab, with HSE06 for the band edges that are marked so", "program": "dft", "known_error": "In our tests on ten faces, ionisation energies were on average 0.4 eV off in HSE06 and 0.8 in r²SCAN, and up to 1.1 and 1.7 too low (MgO), and seven faces' affinities 0.3 and 0.4 eV off on average, and up to 0.9 and 1.2; the surface energy is untested."}, "notes": ["The cut leaves half of one plane on each side, and a face that ends in a whole plane can have very different values.", "The cut breaks 4.1 Cd–Se (2.66 to 2.69 Å), 2.7 Cu–Se (2.43 Å), 2.7 Cu–Te (2.56 Å) and 1.4 Cd–Te (2.80 Å) bonds per nm², for the two new faces together.", "The slab's two sides differ, so its energy and stress are their means, and any pair of numbers is in the order of the terminations.", "The slab is bare and stoichiometric. A learned potential (PET-OMat) chose its cut and starting positions, from which r²SCAN relaxed it, with its middle held. A reconstruction may have been missed.", "The values leave out spin–orbit coupling.", "The remaining notes are on the crystal's structure and ground state.", "r²SCAN puts Cu's and Ag's filled d levels too high, so such a compound's gap is typically 0.6 to 1.1 eV too narrow, and can close."], "caution": "Some of these results are doubtful; see the notes after them.", "values": {"mean_surface_energy_J_per_m2": 0.45, "ionisation_energy_eV": [4.67, 5.01], "electron_affinity_eV": [3.97, 4.31], "ionisation_energy_hse06_eV": [5.17, 5.53], "electron_affinity_hse06_eV": [3.8, 4.15], "mean_tensile_surface_stress_averaged_over_directions_N_per_m": 0.0, "outer_atoms_move_out_from_slab_middle_A": [{"Cd": -1.33}, {"Cd": -1.4}]}, "structure": {"cell": {"a": 8.287, "b": 8.237, "c": 6.878, "beta": 126.03}, "sites": [["Cu", "4b", 0, 0.2373, 0], ["Cd", "2a", 0.4943, 0, 0.4776], ["Si", "2a", 0.9767, 0, 0.4798], ["Te", "2a", 0.3524, 0, 0.7599], ["Se", "2a", 0.8913, 0, 0.7448], ["Se", "4b", 0.3576, 0.2779, 0.2237]], "relaxed_in": "r²SCAN", "starting_structure": "a calculated one from the Open Quantum Materials Database", "slab": {"atoms": 64, "thickness_A": 20.8, "surface_cell": {"a": 6.88, "b": 10.81, "gamma": 100.7}}}, "ground_state": {"method": "r²SCAN", "program": "dft", "energy_above_hull_meV_per_atom": 21, "magnetic_order": "none"}, "notes_on_the_results": {"notes": ["Relaxing moves Cd atoms by up to 1.5 Å, so the values are of a face that has rearranged, and may no longer end as it was cut.", "Another cut of this face gives 0.48 J/m², as the mean of its two sides."]}, "run_times": {"this_property": ["The learned potential PET-OMat, first guess at the structure, which DFT may not use (8 atoms): 10 s on 4 vCPUs (Intel Xeon).", "The learned potential PET-OMat, screening and relaxations of candidate slabs, 3 runs (at most 128 atoms): from 78 s (1 face) to 3.2 min (13 faces) on 16 vCPUs, summing to 6.1 min.", "r²SCAN single point, 23 runs: from 24 s (16 atoms, 105 k-points) to 5.0 min (64 atoms, 50 k-points, cell with vacuum) on 16 vCPUs (AMD EPYC), summing to 36 min.", "r²SCAN single point (24 atoms, 9 k-points, cell with vacuum): 37 s on 4 vCPUs (AMD EPYC).", "r²SCAN single point (8 atoms, 175 k-points): 30 s on 4 vCPUs (Intel Xeon 6975P-C).", "r²SCAN single point (24 atoms, 25 k-points, cell with vacuum): 4 s on one H100 GPU.", "r²SCAN relaxation in a fixed cell (24 atoms, 16 k-points, cell with vacuum, 5 steps): 52 s on 16 vCPUs (AMD EPYC).", "r²SCAN relaxation in a fixed cell, 7 runs (cell with vacuum): from 48 s (32 atoms, 16 k-points, 5 steps) to 4.0 min (48 atoms, 8 k-points, 19 steps) on 16 vCPUs (AMD EPYC), summing to 19 min.", "r²SCAN single point with band energies, 4 runs (cell with vacuum): from 1.8 min (32 atoms, 25 k-points, bands at 38 k-points) to 4.2 min (64 atoms, 15 k-points, bands at 22 k-points) on 16 vCPUs (AMD EPYC), summing to 12 min.", "r²SCAN single point with band energies, 2 runs (8 atoms, bands at 1 k-point): 15 s (75 k-points) and 20 s (5×5×5 k-mesh) on 4 vCPUs (AMD EPYC).", "HSE06 single point with band energies (8 atoms, 75 k-points, bands at 3 k-points): 27 s on 16 vCPUs (AMD EPYC).", "HSE06 single point, 4 runs (cell with vacuum): from 71 s (24 atoms, 9 k-points) to 5.0 min (48 atoms, 6 k-points) on 16 vCPUs (AMD EPYC), summing to 15 min.", "Together these used 24 vCPU-hours and 4 s of an H100.", "These runs were for 4 cuts of its faces together."]}}